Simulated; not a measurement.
{"formula": "C11H9NO4", "space_group": "P2_1", "property": "refractive index and optical absorption", "method": {"name": "r²SCAN+rVV10 by independent particles, moved to HSE06's gap, without excitons, local fields, phonons or spin–orbit coupling", "program": "dft", "known_error": "In our tests on three crystals of molecules or rare-gas atoms the refractive index was 6 to 9% too high, partly because their relaxed cells are denser than the measured ones."}, "notes": ["Local fields, which are strong in a molecule or a molecular ion, would lower the index most along its bonds, and can halve the birefringence, though they hardly changed a carbonate's.", "The onsets rest on HSE06's gap, which is too narrow in such crystals, and leave out excitons, which lower a real edge and so take back much of that error, or reverse it. In our two tests, that gap lay 0.3 and 0.4 eV above the measured edge of absorption.", "Coordinates of k are in the reciprocal axes of the conventional cell.", "The remaining notes are on the crystal's structure and ground state.", "In a crystal of molecules, the gap in r²SCAN+rVV10 was typically 35 to 45% narrower than by G₀W₀ in our tests."], "structure": {"cell": {"a": 5.202, "b": 10.578, "c": 8.707, "beta": 102.62}, "sites": [["C", "2a", 0.0318, 0, 0.2972], ["C", "2a", 0.0182, 0.904, 0.7813], ["C", "2a", -0.0051, 0.5953, 0.5776], ["C", "2a", 0.0488, 0.3106, 0.1233], ["C", "2a", 0.1285, 0.7879, 0.0196], ["C", "2a", 0.1139, 0.4455, 0.3788], ["C", "2a", 0.2496, 0.9739, 0.8271], ["C", "2a", 0.2692, 0.0613, 0.6976], ["C", "2a", 0.2554, 0.6669, 0.6148], ["C", "2a", 0.3592, 0.858, 0.0652], ["C", "2a", 0.4222, 0.954, 0.9696], ["H", "2a", -0.0043, 0.5473, 0.8163], ["H", "2a", 0.0874, 0.7145, 0.0979], ["H", "2a", 0.1612, 0.1664, 0.4341], ["H", "2a", 0.1123, 0.4243, 0.7105], ["H", "2a", 0.2292, 0.9603, 0.3248], ["H", "2a", 0.229, 0.2564, 0.1591], ["H", "2a", 0.4288, 0.8028, 0.5341], ["H", "2a", 0.4894, 0.8376, 0.1775], ["H", "2a", 0.4014, 0.5104, -0.006], ["O", "2a", 0.2559, 0.7596, 0.5125], ["O", "2a", 0.3195, 0.4087, 0.4634], ["O", "2a", 0.439, 0.1372, 0.6884], ["O", "2a", 0.434, 0.6439, 0.7259], ["N", "2a", 0.0447, 0.0383, 0.5781]], "relaxed_in": "r²SCAN+rVV10", "starting_structure": "a measured one from the Crystallography Open Database"}, "values": {"refractive_index_at_long_wavelengths": 1.76, "electronic_permittivity": 3.09, "refractive_index_at_589_nm": 1.81, "refractive_index_at_589_nm_by_polarisation": {"at 37° from a": 1.7, "along b": 1.75, "at 49° from c": 1.96}, "birefringence_at_long_wavelengths": 0.229, "birefringence_at_589_nm": 0.256, "abbe_number": 21, "onset_of_direct_absorption_at_1_per_μm_eV": 4.09, "onset_above_band_gap_eV": 0.03, "onset_of_direct_absorption_at_10_per_μm_eV": 4.37, "direct_absorption_at_589_nm_per_μm": 0, "efficiency_of_an_ideal_solar_cell_0.5_μm_thick_by_direct_absorption_percent": 0.0}, "ground_state": {"method": "r²SCAN+rVV10", "program": "dft", "energy_above_hull_meV_per_atom": 194, "magnetic_order": "none"}, "notes_on_the_results": {"notes": ["Every transition is moved up by 0.92 eV, which makes the least direct gap 4.06 eV, as in HSE06. That is also its band gap.", "The transition across r²SCAN+rVV10's least direct gap, at a point near k = (0.4, 0, 0), is weak: its Kane energy 2|p|²/m is 0.04 eV, as a mean over polarisations. The first transition at that point whose mean Kane energy is 1 eV or more lies 1.23 eV higher.", "Some polarisation reaches 1 per μm at 4.06 eV, and at 4.15 eV all of them do, a spread of 0.09 eV. The first polarisation lies nearly perpendicular to the ab plane and the last along b, 90° apart.", "Up to 11 eV, the mean ε₂, smoothed by 0.1 eV, has peaks of 4.8 at 5.4 eV and 2.3 at 8.1 eV.", "The remaining notes are on the crystal's structure and ground state.", "Its volume ends 9% smaller than in the measured structure from which it began. The calculation leaves out thermal and zero-point expansion."]}, "run_times": {"this_property": ["HSE06 single point with band energies (50 atoms, 12 k-points, bands at 8 k-points): 45 s on 16 vCPUs (Intel Xeon).", "r²SCAN+rVV10 single point with independent-particle optics (50 atoms, 40 k-points, 20-point k-mesh for the optics, 199 bands, k·p interpolation between the k-points): 1.9 min on 16 vCPUs (Intel Xeon).", "r²SCAN+rVV10 single point with independent-particle optics (50 atoms, 40 k-points, 1 k-point for the optics, 69 empty bands): 27 s on 16 vCPUs (Intel Xeon).", "Together these used 49 vCPU-minutes."]}}